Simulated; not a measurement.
{"formula": "Mg3Rh2Ga3", "space_group": "Cmcm", "property": "electric field gradients and quadrupole couplings", "method": {"name": "r²SCAN", "program": "dft", "known_error": "In our tests on 74 crystals, 83 quadrupole couplings of various elements lay typically 10% from the measured ones, and within 25% four times in five, though small ones can be far off."}, "notes": ["The gradients are for atoms at rest. Vzz is the tensor's principal value of largest size. A coupling is the size of eQVzz/h, for the isotope's tabulated quadrupole moment Q (Stone, IAEA, INDC(NDS)-0833, 2021). A site's number counts its element's sites in the structure's order."], "caution": "Some of these results are doubtful; see the notes after them.", "values": {"sites": {"Mg1": {"Vzz_1e21_V_per_m2": 0.62, "asymmetry": 0.17, "isotope": "25Mg", "quadrupole_coupling_size_MHz": 3.0, "highest_NQR_line_MHz": 0.895}, "Mg2": {"Vzz_1e21_V_per_m2": -1.83, "asymmetry": 0.41, "isotope": "25Mg", "quadrupole_coupling_size_MHz": 8.81, "highest_NQR_line_MHz": 2.56}, "Rh": {"Vzz_1e21_V_per_m2": -3.37, "asymmetry": 0.19}, "Ga1": {"Vzz_1e21_V_per_m2": 14.8, "asymmetry": 0.51, "Vzz_axis": "along a", "isotope": "69Ga", "quadrupole_coupling_size_MHz": 61.1, "highest_NQR_line_MHz": 31.8}, "Ga2": {"Vzz_1e21_V_per_m2": -7.09, "asymmetry": 0.27, "Vzz_axis": "at 42° to its shortest bond (to Rh)", "isotope": "69Ga", "quadrupole_coupling_size_MHz": 29.3, "highest_NQR_line_MHz": 14.8}}}, "structure": {"cell": {"a": 3.155, "b": 10.185, "c": 16.414}, "sites": [["Mg", "4c", 0, 0.1423, 0.25], ["Mg", "8f", 0, 0.4632, 0.1173], ["Rh", "8f", 0, 0.2601, 0.6212], ["Ga", "4c", 0, 0.8692, 0.25], ["Ga", "8f", 0, 0.1391, 0.0187]], "relaxed_in": "r²SCAN", "starting_structure": "a calculated one from the Alexandria database"}, "ground_state": {"method": "r²SCAN", "program": "dft", "energy_above_hull_meV_per_atom": 65, "magnetic_order": "none"}, "notes_on_the_results": {"notes": ["By Löwdin's projections, Ga1's p orbital along the axis of Vzz holds 0.71 electrons, and the two across it 1.11 each on average; Ga2's p orbital along the axis of Vzz holds 1.00 electrons, and the two across it 0.75 each on average. These counts move charge from anions to cations, so they compare only between sites with like neighbours, and to about 0.03 electron. In our tests such counts followed large changes of a gradient, but not always those of about 10%.", "At Mg1, Mg2 and Rh, a coarser mesh of k-points may change the gradient by up to a quarter, or by 0.04 × 10²¹ V/m² where it is small."]}, "run_times": {"this_property": ["r²SCAN single point with electric field gradients, 2 runs (16 atoms): 19 s (441 k-points) and 40 s (768 k-points) on 16 vCPUs (Intel Xeon).", "r²SCAN single point (16 atoms, 441 k-points): 36 s on 16 vCPUs (Intel Xeon).", "Together these used 25 vCPU-minutes."]}}